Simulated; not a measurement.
{"what": "The passage of one W atom through monolayer 1H-MoS₂ with two S vacancies, one in each face and as close as they can be.", "series": ["Metals through monolayer 1H-MoS₂ with two S vacancies, one in each face and as close as they can be (the metal changes)", "W through monolayer 1H-MoS₂ with two S vacancies, one in each face and as close as they can be, under biaxial tension (the strain changes)", "W through openings in monolayer 1H-MoS₂ (the opening changes)", "W through sheets with two chalcogen vacancies, one in each face and as close as they can be (the sheet changes)"], "method": "Plane-wave PAW DFT in our DFT code, with a smooth cutoff about 450 eV, Gaussian smearing of 0.01 eV, a dipole correction and a search for lower electronic states at each minimum and top. Structures, and every value that names no other method, are from r²SCAN+rVV10 on Γ alone, at its own lattice constant. The values of HSE06+rVV10, rev-vdW-DF2, RPBE are single points at those structures, and not their own minima or saddles. HSE06's rVV10 has our DFT code's own fitted damping. RPBE has no dispersion. Each value under energies includes the change that r²SCAN+rVV10 gave on a Γ-centred 3×3 k-mesh. The periodic cell is neutral, with one guest, and the sheet free-standing, with no substrate, metal film or field. Energies are static, with no zero-point or thermal terms, and with collinear spin and no spin–orbit coupling.", "search": "The learned potential PET-MAD-S 1.6 proposed the structures: it dropped the atom on up to ten spots of each face (or of one, where they're alike) and put it at 16 random places in the sheet, all within 2.4 Å of the defect's middle, and relaxed 10 ways through, of which 2 had their minima relaxed in DFT. The minima and tops given here were then relaxed in r²SCAN+rVV10, with every atom free and the cell fixed, the tops by a climbing elastic band. The atom was also dropped into the widest channel in r²SCAN+rVV10 itself. The path is the lowest over all those hops, which may be joined through copies by symmetry. Hops that looked far lower than the highest weren't climbed. No path was tried on which the atom stays behind in place of one of the sheet's, so a lower route may exist.", "lab_check": "The barriers are unchecked, as we found no measured one for a metal's passage through a known opening. Against related measurements, mostly on supported sheets or bulk crystals, r²SCAN+rVV10 missed two of our marks. Taking a top under the free atom's energy plus 0.3 eV as passable, it gave 4 of 5 reported outcomes (3 of them inferred with DFT's help), but not the only one that was blocked, Au at bilayer silica. For K on graphene it gave a binding 46% (0.46 eV) stronger, and a height just over 7% lower, than those on graphite, against marks of 25% and 7%. It met our marks on 6 bond lengths in graphene's holes (1.2% off on average; 4 are EXAFS fits of N-doped carbon powders) and on adatoms' sites and magnetism (5 of 6 right, but not Co's site).", "known_errors": "The search can miss a lower path or minimum. A second one, with other random starts and twice the effort, moved 5 of 58 random cases' barriers by over 0.1 eV: one down by 0.4 eV (53%), and four up by 8 to 14%. Another learned potential led DFT to a barrier over 0.1 eV lower in 2 of 27 (by 4 to 5%), and to such a deeper minimum in 1 of 28 (by 7% of its binding). Cells about twice as large moved 10 barriers by 0.05 eV on average (1.5% of their mean, but 45% of the smallest), and their binding energies by up to 7%, though the cases that depend most on the k-mesh weren't among them. In 4 cases VASP, on the same structures, differed by up to 0.02 eV in the barrier (at most 8%) and up to 0.13 eV in the binding energy (29% of that one).", "definitions": "A minimum counts if the guest has pulled none of the sheet's atoms from its place and lies within 3.2 Å of the defect's axis, or else only where no other was found. A landing is the lowest such one that an atom dropped from that side relaxed into, which can lie within the sheet, or at which the proposed paths stopped at over 2.1 Å from the middle on that side, if the way from there has the same top. A barrier is the path's top over that landing, so it leaves out the energy to get away again afterwards. The binding energy is the free atom's and the empty sheet's, less that of the deepest minimum that counts, which needn't lie on the path. A height is over the sheet's middle plane, as that lies about the atom. The solid metal is bcc W.", "empty_sheet": {"cell": "Mo27S52", "unstrained_lattice_constant_A": 3.172, "faces_are_alike": true, "widest_straight_channel_radius_to_the_nuclei_A": 1.73, "cell_moment_muB": {"r²SCAN+rVV10": 0.0, "HSE06+rVV10": 0.0, "rev-vdW-DF2": 0.0, "RPBE": 0.0}, "highest_filled_and_lowest_empty_level_from_the_upper_vacuum_eV": {"r²SCAN+rVV10": [-6.07, -4.88], "HSE06+rVV10": [-6.38, -4.7]}, "about": "This is the lowest form that was found from starts near the plain cut. One whose atoms have hopped to other sites could be lower.", "largest_move_as_the_opening_relaxed_A": 0.18}, "free_atom_moment_muB": {"r²SCAN+rVV10": 6.0, "HSE06+rVV10": 6.0, "rev-vdW-DF2": 6.0, "RPBE": 6.0}, "outcome": "In r²SCAN+rVV10 the opening holds the atom 3.2 eV more tightly than the perfect sheet does, so getting away costs more than passing.", "energies": {"barrier_from_above_eV": {"r²SCAN+rVV10": 2.85, "HSE06+rVV10": 2.77, "rev-vdW-DF2": 2.83, "RPBE": 3.02}, "binding_energy_eV": {"r²SCAN+rVV10": 5.13, "HSE06+rVV10": 5.42, "rev-vdW-DF2": 5.72, "RPBE": 4.43}, "top_over_the_free_atom_eV": {"r²SCAN+rVV10": -2.28, "HSE06+rVV10": -2.66, "rev-vdW-DF2": -2.89, "RPBE": -1.41}, "deepest_minimum_over_the_solid_metal_eV": {"r²SCAN+rVV10": 3.23}, "top_over_the_solid_metal_eV": {"r²SCAN+rVV10": 6.08}, "deepest_minimum_over_an_adatom_on_the_perfect_sheet_eV": {"r²SCAN+rVV10": -3.2, "HSE06+rVV10": -3.58, "rev-vdW-DF2": -3.58, "RPBE": -3.12}, "top_over_an_adatom_on_the_perfect_sheet_eV": {"r²SCAN+rVV10": -0.35, "HSE06+rVV10": -0.82, "rev-vdW-DF2": -0.75, "RPBE": -0.1}}, "agreement": {"barrier_from_above": "The 4 functionals span 0.25 eV (9% of r²SCAN+rVV10's value), and agree on the sign.", "binding_energy": "The 4 functionals span 1.29 eV (25% of r²SCAN+rVV10's value), and agree on the sign.", "top_over_the_free_atom": "The 4 functionals span 1.48 eV (65% of r²SCAN+rVV10's value), and agree on the sign."}, "rates": {"about": "log₁₀ of the passages a second of an atom at the upper landing, by Arrhenius's law with an assumed, and not calculated, attempt frequency of 10¹³ per second. It leaves out getting away on the far side, and the atom's leaving by easier ways.", "at_100_C": {"r²SCAN+rVV10": -25.5, "HSE06+rVV10": -24.4, "rev-vdW-DF2": -25.2, "RPBE": -27.8, "spread_in_decades": 3.4}, "at_400_C": {"r²SCAN+rVV10": -8.3, "HSE06+rVV10": -7.7, "rev-vdW-DF2": -8.2, "RPBE": -9.6, "spread_in_decades": 1.9}}, "landing_from_above": {"height_A": 1.51, "nearest_neighbours_A": {"Mo": [2.4, 2.4, 2.62], "S": [2.57, 2.57]}, "guest_hirshfeld_moment_muB": 0.0, "guest_bader_charge_e": 0.41, "largest_move_of_a_sheet_atom_A": 0.36, "cell_moment_muB": {"r²SCAN+rVV10": 0.0, "HSE06+rVV10": 0.0, "rev-vdW-DF2": 0.0, "RPBE": 0.0}, "highest_filled_and_lowest_empty_level_from_the_upper_vacuum_eV": {"r²SCAN+rVV10": [-5.29, -4.56], "HSE06+rVV10": [-5.56, -4.41]}}, "top_of_the_path": {"height_A": -0.43, "nearest_neighbours_A": {"Mo": [2.22, 2.22, 2.67, 2.76], "S": [2.65, 2.65]}, "guest_hirshfeld_moment_muB": 0.0, "guest_bader_charge_e": 0.26, "largest_move_of_a_sheet_atom_A": 0.76, "cell_moment_muB": {"r²SCAN+rVV10": 0.0, "HSE06+rVV10": 0.0, "rev-vdW-DF2": 0.0, "RPBE": 0.0}, "highest_filled_and_lowest_empty_level_from_the_upper_vacuum_eV": {"r²SCAN+rVV10": [-5.8, -5.19], "HSE06+rVV10": [-6.07, -5.01]}, "energy_of_bending_the_sheet_alone_eV": 4.12}, "path": {"about": "From above to below, in r²SCAN+rVV10, without the finer mesh. Energies count from the landing from above, and the images' include the smearing's entropy.", "steps": [{"minimum_eV": 0.0, "height_A": 1.51, "nearest_neighbours_A": {"Mo": [2.4, 2.4, 2.62], "S": [2.57, 2.57]}}, {"hop": "climbed", "top_eV": 2.85, "images_height_A": [1.51, 1.54, 1.25, 0.24, -0.43, -1.16, -1.52, -1.54, -1.52], "images_eV": [0.0, 0.19, 0.5, 2.66, 2.85, 0.79, 0.01, 0.23, 0.0], "images_cell_moment_muB": [0, 0, 0, 0, 0, 0, 0, 0, 0], "its_dips_relaxed": [{"minimum_eV": 0.0, "height_A": -1.52, "nearest_neighbours_A": {"Mo": [2.4, 2.4, 2.62], "S": [2.57, 2.57]}}]}, {"minimum_eV": 0.0, "height_A": -1.51, "nearest_neighbours_A": {"Mo": [2.4, 2.4, 2.62], "S": [2.57, 2.57]}}], "crosses_this_far_from_the_axis_A": 1.0, "higher_paths_tops_eV": [3.46]}, "structures": {"about": "Cartesian positions in Å, from r²SCAN+rVV10, of the guest and of 24 of the sheet's atoms about its way.", "cell": [[14.276, 8.242, 0.0], [-14.276, 8.242, 0.0], [0.0, 0.0, 17.0]], "empty": ["Mo 3.12 -1.80 0.00", "Mo 1.43 0.82 0.00", "S 3.05 0.02 1.55", "S 3.05 0.02 -1.55", "Mo 4.71 0.92 0.00", "Mo -1.43 0.82 0.00", "Mo -3.15 3.62 0.00", "S -1.54 2.63 1.55", "S -1.54 2.63 -1.55", "Mo 0.00 3.60 0.00", "S 1.54 2.63 1.55", "S 1.54 2.63 -1.55", "S 0.00 5.46 1.55", "S 0.00 5.46 -1.55", "Mo 3.15 3.62 0.00", "Mo -3.12 -1.80 0.00", "S -1.51 -2.65 1.55", "S -1.51 -2.65 -1.55", "Mo 0.00 -1.65 0.00", "S 1.51 -2.65 1.55", "S 1.51 -2.65 -1.55", "Mo -4.71 0.92 0.00", "S -3.05 0.02 1.55", "S -3.05 0.02 -1.55"], "landing_from_above": ["W 0.00 0.59 1.51", "Mo 3.22 -1.80 0.00", "Mo 1.78 0.83 -0.08", "S 3.26 0.00 1.54", "S 3.27 -0.09 -1.70", "Mo 4.81 0.90 -0.06", "Mo -1.78 0.83 -0.08", "Mo -3.18 3.62 0.00", "S -1.57 2.63 1.59", "S -1.57 2.71 -1.56", "Mo 0.00 3.62 0.03", "S 1.57 2.62 1.59", "S 1.57 2.71 -1.56", "S 0.00 5.46 1.59", "S 0.00 5.46 -1.51", "Mo 3.18 3.62 0.00", "Mo -3.22 -1.80 0.00", "S -1.59 -2.63 1.62", "S -1.53 -2.60 -1.49", "Mo 0.00 -1.64 0.14", "S 1.59 -2.63 1.62", "S 1.53 -2.60 -1.49", "Mo -4.81 0.90 -0.06", "S -3.26 0.00 1.54", "S -3.27 -0.09 -1.70"], "top_of_the_path": ["W 0.00 0.97 -0.48", "Mo 3.28 -1.81 -0.01", "Mo 2.18 0.85 -0.07", "S 3.42 -0.08 1.66", "S 3.52 -0.11 -1.69", "Mo 4.96 0.86 0.00", "Mo -2.18 0.85 -0.06", "Mo -3.20 3.66 -0.02", "S -1.60 2.67 1.47", "S -1.64 2.67 -1.66", "Mo 0.00 3.70 -0.07", "S 1.60 2.66 1.47", "S 1.64 2.68 -1.66", "S 0.00 5.47 1.55", "S 0.00 5.52 -1.59", "Mo 3.19 3.66 -0.02", "Mo -3.28 -1.81 -0.01", "S -1.57 -2.59 1.54", "S -1.55 -2.60 -1.52", "Mo 0.00 -1.65 0.03", "S 1.57 -2.59 1.54", "S 1.55 -2.60 -1.52", "Mo -4.96 0.86 0.00", "S -3.42 -0.08 1.66", "S -3.51 -0.10 -1.69"]}, "run_times": ["relaxation with r²SCAN+rVV10 in our DFT code (3 atoms): 6 s on 8 vCPUs (AMD EPYC).", "starting structures, relaxed by the learned potential PET-MAD-S 1.6 (79 atoms): 47 s on 4 vCPUs (AMD EPYC).", "r²SCAN+rVV10 relaxations in our DFT code, with searches for lower electronic states, 22 runs (79 to 80 atoms): 88 to 940 s each on 16 vCPUs (AMD EPYC).", "a search for resting places and paths, by the learned potential PET-MAD-S 1.6 (80 atoms): 1,477 s on 8 vCPUs (AMD EPYC).", "r²SCAN+rVV10 climbing elastic band in our DFT code, with a search for lower electronic states at its top, 2 runs (80 atoms): 935 to 1,011 s each on 16 vCPUs (AMD EPYC, Intel Xeon).", "single points in our DFT code, with searches for lower electronic states, by r²SCAN+rVV10, rev-vdW-DF2, RPBE, 4 runs (1 to 80 atoms): 36 to 786 s each on 16 vCPUs (AMD EPYC).", "HSE06+rVV10 single point in our DFT code, started from r²SCAN+rVV10's, with searches for lower electronic states, 3 runs (1 to 80 atoms): 16 to 47 s each on one H200.", "single points in our DFT code, with searches for lower electronic states, by r²SCAN+rVV10 (79 atoms): 290 s on 16 vCPUs (AMD EPYC).", "HSE06+rVV10 single point in our DFT code, started from r²SCAN+rVV10's, with searches for lower electronic states (79 atoms): 34 s on one H100.", "r²SCAN+rVV10 relaxation of the solid metal in our DFT code (1 atoms): 9 s on 8 vCPUs (AMD EPYC)."]}